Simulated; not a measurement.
{"formula": "K2SrCeSe4", "space_group": "P2/m", "property": "lattice thermal conductivity", "of": {"temperature_K": 600}, "method": {"name": "the phonons' Boltzmann equation with three-phonon, four-phonon and isotope scattering, and wave-like tunnelling between branches, on forces from r²SCAN+rVV10", "program": "The DFT code, phono3py 4.13 and FourPhonon 1.3, with our own scripts for the force constants", "known_error": "In our test of r²SCAN near 300 K on 44 crystals that are bonded in three dimensions, it lay typically 13% above single crystals' measured values and 50% above polycrystals', and one in ten was off by a factor of 2."}, "notes": ["The crystal is taken as perfectly ordered, and any mixing of its elements on one kind of site, as in a solid solution, would usually lower the conductivity, and greatly if their masses differ widely.", "The conductivity is a mean over directions, for the perfect lattice as it is at 0 K, whether or not that survives to this temperature.", "The force constants were fitted to the forces in 178 randomly displaced supercells, with Born charges found by perturbation theory with r²SCAN.", "The strongest bonds set the cubic forces' share, which says little of a loosely held atom.", "The carriers' medians are weighted by the heat that each mode carries, and that of the free path needn't be the product of the other two. These medians follow whichever modes still carry the heat, so more scattering can raise them.", "The carriers' speed along a direction is only its part that way, and the figures that name no direction are of the mean.", "Branches are counted from the lowest at each wavevector.", "The phonons' mesh has 1,377 wavevectors, and a listed mode's share of the heat is that of all its equivalent wavevectors together. The modes nearest Γ also stand for the longer waves that the mesh misses, so their shares, and those of the lowest frequencies, depend on the mesh. The four-phonon rates are sampled at random, so the lifetime and share of a mode that is scattered mostly that way can be far off.", "Tunnelling between branches is in the conductivity, and is left out of the shares of the heat and of the medians.", "An element's sites are numbered in the order in which the structure lists them.", "Wavevectors q are in the reciprocal axes of the conventional cell.", "The remaining notes are on the crystal's structure and ground state.", "r²SCAN leaves the 4f electron of trivalent Ce at the Fermi level, which can make an insulator a metal. A partly filled 4f shell has several states in r²SCAN, and a calculation can end in one that is up to 0.1 eV per atom above the lowest."], "caution": "The crystal's structure or ground state is in some doubt; see the notes after the results.", "values": {"conductivity_W_per_m_K": 1.6, "conductivity_by_axis_W_per_m_K": {"a": 1.7, "b": 2.1, "c": 1.0}, "principal_conductivities_W_per_m_K": [0.96, 1.7, 2.1], "isotopically_pure_conductivity_W_per_m_K": 1.6, "conductivity_in_100_nm_grains_W_per_m_K": 1.4, "conductivity_by_axis_within_one_100_nm_grain_W_per_m_K": {"a": 1.5, "b": 1.9, "c": 0.88}, "frequency_below_which_heat_is_carried_in_100_nm_grains_cm-1": {"50%": 58, "90%": 123}, "percent_of_heat_by_the_lowest_three_branches_in_100_nm_grains": 62, "lattice_thermal_diffusivity_mm2_per_s": 1.2, "isochoric_heat_capacity_MJ_per_m3_K": 1.33, "heat_carriers": {"median_free_path_nm": 9.6, "median_speed_km_per_s": 1.8, "median_lifetime_ps": 5.2, "percent_of_heat_capacity_that_carries_half_the_heat": 4.1}, "heat_carriers_along_the_best_direction": {"median_speed_km_per_s": 1.4, "median_lifetime_ps": 5.0, "percent_of_heat_capacity_that_carries_half_the_heat": 2.8}, "heat_carriers_along_the_worst_direction": {"median_speed_km_per_s": 0.98, "median_lifetime_ps": 5.4, "percent_of_heat_capacity_that_carries_half_the_heat": 1.5}, "frequency_below_which_heat_is_carried_cm-1": {"50%": 55, "90%": 117}, "percent_of_heat_by_frequency_cm-1": {"0 to 20": 12, "20 to 40": 18, "40 to 60": 27, "60 to 80": 21, "80 to 100": 6, "100 to 120": 6, "120 to 140": 4, "140 to 160": 2, "over 160": 3}, "percent_of_heat_by_branch": {"1": 24, "2": 21, "3": 21, "4": 10, "5": 6, "6": 2, "7 to 24": 17}, "modes_that_carry_the_most_heat": [{"branch": 1, "at": "q = (0, 1/17, 1/9)", "equivalent_wavevectors": 4, "frequency_cm-1": 13, "speed_km_per_s": 2.0, "lifetime_ps": 67, "percent_of_heat": 1.6}, {"branch": 2, "at": "q = (1/9, 0, −1/9)", "equivalent_wavevectors": 2, "frequency_cm-1": 12, "speed_km_per_s": 2.0, "lifetime_ps": 110, "percent_of_heat": 1.4}, {"branch": 3, "at": "q = (1/9, 0, 0)", "equivalent_wavevectors": 2, "frequency_cm-1": 19, "speed_km_per_s": 3.7, "lifetime_ps": 30, "percent_of_heat": 1.4}, {"branch": 3, "at": "q = (0, 1/17, 0)", "equivalent_wavevectors": 2, "frequency_cm-1": 18, "speed_km_per_s": 4.0, "lifetime_ps": 21, "percent_of_heat": 1.1}, {"branch": 3, "at": "q = (0, 0, 1/9)", "equivalent_wavevectors": 2, "frequency_cm-1": 17, "speed_km_per_s": 3.4, "lifetime_ps": 22, "percent_of_heat": 0.8}, {"branch": 1, "at": "q = (1/9, 0, −1/9)", "equivalent_wavevectors": 2, "frequency_cm-1": 12, "speed_km_per_s": 1.9, "lifetime_ps": 63, "percent_of_heat": 0.8}, {"branch": 1, "at": "q = (0, 1/17, 0)", "equivalent_wavevectors": 2, "frequency_cm-1": 9, "speed_km_per_s": 1.9, "lifetime_ps": 69, "percent_of_heat": 0.8}, {"branch": 1, "at": "q = (1/9, 1/17, 1/9)", "equivalent_wavevectors": 4, "frequency_cm-1": 18, "speed_km_per_s": 1.9, "lifetime_ps": 39, "percent_of_heat": 0.7}], "heat_capacity_weighted_anharmonic_linewidth_percent_of_frequency": 3.4, "that_linewidth_without_four_phonon_scattering_percent": 1.7, "cubic_forces_at_classical_thermal_displacements_percent_of_harmonic": 30, "four_phonon_percent_of_heat_carrying_phonons_scattering": 20, "tunnelling_percent_of_conductivity": 13}, "structure": {"cell": {"a": 7.556, "b": 4.368, "c": 7.915, "beta": 108.34}, "sites": [["K", "1a", 0, 0, 0], ["K", "1e", 0.5, 0.5, 0], ["Sr", "1f", 0, 0.5, 0.5], ["Ce", "1g", 0.5, 0, 0.5], ["Se", "2m", 0.2623, 0, 0.7138], ["Se", "2n", 0.281, 0.5, 0.2903]], "relaxed_in": "r²SCAN+rVV10", "starting_structure": "a calculated one from the Alexandria database"}, "ground_state": {"method": "r²SCAN+rVV10", "program": "dft", "energy_above_hull_meV_per_atom": 13, "magnetic_order": "none"}, "notes_on_the_results": {"notes": ["The direction of the lowest principal value lies 1° from the normal to a and b.", "The conductivity would be 34% higher without four-phonon scattering, and 1% lower in the relaxation-time approximation.", "Our own correction for the longest sound waves, which phono3py's mesh samples poorly, gives 5% of the conductivity.", "The grains' walls are taken to scatter every phonon. The conductivity in grains includes 0.21 W/(m K) of tunnelling, which was calculated again with the walls' scattering added to the modes' widths. The values by axis within one grain include tunnelling.", "Tunnelling isn't calculated again for the mean values without four-phonon scattering and with one isotope of each element, but is held at 0.21 W/(m K).", "By the fitted force constants, the lowest optical mode at Γ is 63 cm⁻¹, with 50% of its kinetic energy on Se (26% on Se1 and 24% on Se2), 22% on Sr, 17% on Ce and 11% on K; and the lowest mode of the waves that double the cell, at q = (0, 0, 1/2), is 37 cm⁻¹, moving the atoms mostly along a, with 53% of its kinetic energy on Se (28% on Se1 and 25% on Se2), 30% on Ce and 17% on Sr. Under 40 cm⁻¹ the fit can be off by tens of cm⁻¹, and can hide a weak instability. A mode can be low because its atoms are heavy, so these shares needn't show which atom is held most loosely.", "A separate calculation of its harmonic spectrum, by frozen waves, found no imaginary mode at its own wavevectors.", "The remaining notes are on the crystal's structure and ground state.", "At its size, the gap in r²SCAN+rVV10 is typically 20 to 40% too narrow, by our tests, and can be under half the real one.", "Its Ce comes out tetravalent, with no moment, which is doubtful in a compound without N, O, F or Cl: in our tests Ce was trivalent in all 30 such compounds that had a gap and a measured structure, though most of their formulas ask for that. So the real crystal, if it exists, may have moments on Ce, and then a narrower gap or none, whatever the method's usual error."]}, "run_times": {"this_property": ["Drawing of randomly displaced supercells: 1 s on 4 vCPUs (AMD EPYC).", "r²SCAN+rVV10 single point, 138 runs: from 6 s (32 atoms, 2×2×2 k-mesh) to 54 s (32 atoms, 12 k-points) on 16 vCPUs, summing to 41 min.", "r²SCAN+rVV10 single point, 44 runs: from 16 s (24 atoms, 8 k-points) to 41 s (24 atoms, 2×2×2 k-mesh) on 4 vCPUs (Intel Xeon), summing to 20 min.", "r²SCAN DFPT permittivity and Born charges with their ground state (8 atoms, 100 k-points, 240-point k-mesh for the field's response in a reduced basis, 864-point k-mesh for the sum of the electric susceptibility): 10 min on 16 vCPUs (Intel Xeon).", "phono3py and FourPhonon, phonon Boltzmann transport with three-phonon scattering and randomly sampled four-phonon processes, after a fit of force constants to given forces (8 atoms, 1,377 three-phonon q-points): 6.0 min on 16 vCPUs (AMD EPYC).", "Together these used 17 vCPU-hours."]}}